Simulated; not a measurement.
{"formula": "TlCdCl3", "space_group": "Pnma", "property": "electric field gradients and quadrupole couplings", "method": {"name": "r²SCAN+rVV10", "program": "dft", "known_error": "In our tests on 74 crystals, 83 quadrupole couplings of various elements lay typically 10% from the measured ones, and within 25% four times in five, though small ones can be far off."}, "notes": ["The gradients are for atoms at rest. Vzz is the tensor's principal value of largest size. A coupling is the size of eQVzz/h, for the isotope's tabulated quadrupole moment Q (Stone, IAEA, INDC(NDS)-0833, 2021). A site's number counts its element's sites in the structure's order.", "Spin–orbit coupling is left out, which can move the gradients at and beside Tl. In our tests it moved some heavy elements' by next to nothing, and Bi's in Bi₂Se₃ by over half.", "We haven't compared a gradient at Tl with measurement, so the known error doesn't cover it.", "The remaining notes are on the crystal's structure and ground state.", "Without spin–orbit coupling, the gap in r²SCAN+rVV10 of a halide of Tl or Pb is typically about 10% too narrow.", "With spin–orbit coupling a gap in r²SCAN+rVV10 is usually too narrow, so it needn't be nearer the real one than the gap without."], "caution": "Some of these results are doubtful; see the notes after them.", "values": {"sites": {"Tl": {"Vzz_1e21_V_per_m2": -3.55, "asymmetry": 0.21}, "Cd": {"Vzz_1e21_V_per_m2": 3.48, "asymmetry": 0.8}, "Cl1": {"Vzz_1e21_V_per_m2": 5.76, "asymmetry": 0.7, "Vzz_axis": "towards a neighbouring Cd", "isotope": "35Cl", "quadrupole_coupling_size_MHz": 11.4, "highest_NQR_line_MHz": 6.14}, "Cl2": {"Vzz_1e21_V_per_m2": -7.01, "asymmetry": 0.6, "Vzz_axis": "at 82° to its shortest bond (to Cd)", "isotope": "35Cl", "quadrupole_coupling_size_MHz": 13.9, "highest_NQR_line_MHz": 7.33}, "Cl3": {"Vzz_1e21_V_per_m2": -2.41, "asymmetry": 0.13, "Vzz_axis": "at 77° to its shortest bond (to Cd)", "isotope": "35Cl", "quadrupole_coupling_size_MHz": 4.75, "highest_NQR_line_MHz": 2.38}}}, "structure": {"cell": {"a": 8.857, "b": 3.942, "c": 14.735}, "sites": [["Tl", "4c", 0.0702, 0.25, 0.176], ["Cd", "4c", 0.3323, 0.25, 0.9431], ["Cl", "4c", 0.2096, 0.25, 0.7876], ["Cl", "4c", 0.3341, 0.25, 0.5048], ["Cl", "4c", 0.4751, 0.25, 0.103]], "relaxed_in": "r²SCAN+rVV10", "starting_structure": "a calculated one from the Materials Project"}, "ground_state": {"method": "r²SCAN+rVV10", "program": "dft", "energy_above_hull_meV_per_atom": 0, "magnetic_order": "none"}, "notes_on_the_results": {"notes": ["By Löwdin's projections, Cl1's p orbital along the axis of Vzz holds 1.83 electrons, and the two across it 1.85 each on average; Cl2's p orbital along the axis of Vzz holds 1.91 electrons, and the two across it 1.84 each on average; Cl3's p orbital along the axis of Vzz holds 1.89 electrons, and the two across it 1.87 each on average. These counts move charge from anions to cations, so they compare only between sites with like neighbours, and to about 0.03 electron. In our tests an imbalance of under 0.2 electron followed the gradient poorly.", "Where the asymmetry is near 1, Vzz's sign and axis say little."]}, "run_times": {"this_property": ["r²SCAN+rVV10 single point with electric field gradients (20 atoms, 84 k-points): 17 s on 16 vCPUs (AMD EPYC).", "r²SCAN+rVV10 single point (20 atoms, 84 k-points): 13 s on 16 vCPUs (AMD EPYC).", "Together these used 8.0 vCPU-minutes."]}}